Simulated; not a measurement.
{"formula": "NbRhGa", "space_group": "P-62m", "property": "relaxed structure and formation energy", "method": {"name": "r²SCAN", "program": "dft", "known_error": "On alloys and other crystals with few anions or none in our tests, it missed measured formation enthalpies by 0.05 eV per atom and volumes by 1.5% on average. Its competing phases and elements may have used any of our builds. Put on one zero, their energies agreed within 0.13 meV per atom in nine of ten, but about one magnetic run in fifty ended in another state."}, "notes": ["A learned potential took the relaxation's first steps, and DFT finished it. No distortion of lower symmetry was looked for, except any that an order of spins or orbitals brings, so the crystal may be unstable against one.", "The hull is built from a list of measured and predicted phases of these elements, in the same method. Most of those were relaxed by a learned potential and then loosely by DFT, which in a few left the potential's cell as it was.", "In our tests the cohesive energies of 22 transition metals missed by 0.4 eV per atom on average, and a compound carries its elements' errors in proportion.", "The states at the Fermi level are averaged over about 0.1 eV.", "A label such as Rh1 counts that element's sites, in the structure's order.", "The formation energy is relative to bcc Nb, fcc Rh and α-Ga."], "values": {"formation_energy_eV_per_atom": -0.604, "energy_above_hull_meV_per_atom": 26, "cohesive_energy_eV_per_atom": 5.51, "band_gap_eV": 0.0, "states_at_fermi_level_per_eV_per_atom": 0.51, "unenhanced_sommerfeld_coefficient_mJ_per_K2_per_mol_of_atoms": 1.21, "density_g_per_cm3": 9.63, "volume_Å3_per_atom": 15.27, "magnetic_order": "none", "dimensions_of_bonding": 3, "is_polar": false, "nearest_neighbours_Å": {"Rh–Ga": 2.62, "Nb–Rh": 2.71}, "neighbours": {"Nb": "5 Rh (1 at 2.71 and 4 at 2.77 Å), 2 Nb at 2.88 Å and 6 Ga (4 at 2.88 and 2 at 2.89 Å)", "Rh1": "6 Ga at 2.63 Å, 3 Nb at 2.71 Å and 2 Rh at 2.88 Å", "Rh2": "3 Ga at 2.62 Å, 6 Nb at 2.77 Å and 2 Rh at 2.88 Å", "Ga": "4 Rh (2 at 2.62 and 2 at 2.63 Å), 2 Ga at 2.88 Å and 6 Nb (4 at 2.88 and 2 at 2.89 Å) [anticuboctahedron]"}, "lowest_mixture_of_other_formulas": [{"formula": "Rh2NbGa", "space_group": "I4/mmm", "share_of_atoms": 0.533, "formation_energy_eV_per_atom": -0.687, "structure_is_from": "Alexandria"}, {"formula": "Nb3Ga2", "space_group": "P4/mbm", "share_of_atoms": 0.333, "formation_energy_eV_per_atom": -0.449, "structure_is_from": "the Materials Project"}, {"formula": "RhGa", "space_group": "Pm-3m", "share_of_atoms": 0.133, "formation_energy_eV_per_atom": -0.727, "structure_is_from": "the Materials Project"}], "energy_above_that_mixture_meV_per_atom": 9}, "structure": {"cell": {"a": 7.419, "c": 2.882}, "sites": [["Nb", "3f", 0.3656, 0, 0], ["Rh", "1a", 0, 0, 0], ["Rh", "2d", "1/3", "2/3", 0.5], ["Ga", "3g", 0.7031, 0, 0.5]], "relaxed_in": "r²SCAN", "before_relaxation": {"source": "a calculated one from the Alexandria database", "space_group": "P-62m", "cell": {"a": 7.473, "c": 2.911}, "sites": [["Nb", "3f", 0.3655, 0, 0], ["Rh", "1a", 0, 0, 0], ["Rh", "2d", "1/3", "2/3", 0.5], ["Ga", "3g", 0.7028, 0, 0.5]]}}, "notes_on_the_results": {"notes": ["The crystal lies 26 meV per atom above another structure of this formula, one from OQMD in space group P6_3/mmc. That structure has a formation energy of −0.630 eV per atom and 15.1 Å³ per atom, and is listed with 6 atoms in its primitive cell. On its own mesh of k-points, that structure's gap is zero in r²SCAN.", "No lower state came from starting with parallel or opposed spins."]}, "run_times": {"relaxation_and_ground_state": ["The learned potential PET-MAD, first guess at the structure, which DFT may not use (9 atoms): 11 s on 4 vCPUs (Intel Xeon).", "r²SCAN single point, 8 runs: from 8 s (9 atoms, 300 k-points, light settings) to 30 s (18 atoms, 150 k-points, spin-polarised, light settings) on 4 vCPUs (AMD EPYC), summing to 1.9 min.", "r²SCAN single point, 2 runs (18 atoms, 216 k-points, spin-polarised, light settings): 20 to 22 s each on 16 vCPUs (AMD EPYC).", "r²SCAN relaxation (9 atoms, 325 k-points, 5 steps): 19 s on 4 vCPUs (AMD EPYC).", "r²SCAN relaxation (9 atoms, 833 k-points, 4 steps): 12 s on 16 vCPUs (AMD EPYC).", "r²SCAN single point with band energies (9 atoms, 378 k-points, bands at 164 k-points): 12 s on 16 vCPUs (AMD EPYC).", "Together these used 27 vCPU-minutes."]}}